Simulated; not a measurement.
{"formula": "BaZnSnSb2", "space_group": "Cmc2_1", "property": "relaxed structure and formation energy", "method": {"name": "r²SCAN+rVV10", "program": "dft"}, "notes": ["A learned potential took the relaxation's first steps, and DFT finished it. No distortion of lower symmetry was looked for, except any that an order of spins or orbitals brings, so the crystal may be unstable against one.", "The values with spin–orbit coupling rest on a further run, with no atom moved. All the others leave it out.", "The hull is built from a list of measured and predicted phases of these elements, in the same method. Most of those were relaxed by a learned potential and then loosely by DFT, which in a few left the potential's cell as it was.", "The states at the Fermi level are averaged over about 0.1 eV.", "A label such as Sb1 counts that element's sites, in the structure's order.", "Our list of phases has no other structure of this formula, so none was compared."], "values": {"formation_energy_eV_per_atom": -0.532, "energy_above_hull_meV_per_atom": 74, "cohesive_energy_eV_per_atom": 3.12, "band_gap_eV": 0.0, "states_at_fermi_level_per_eV_per_atom": 0.08, "unenhanced_sommerfeld_coefficient_mJ_per_K2_per_mol_of_atoms": 0.19, "density_g_per_cm3": 6.03, "volume_Å3_per_atom": 31.13, "magnetic_order": "none", "formation_energy_with_spin_orbit_eV_per_atom": -0.53, "band_gap_with_spin_orbit_eV": 0.0, "states_at_fermi_level_with_spin_orbit_per_eV_per_atom": 0.08, "dimensions_of_bonding": 3, "is_polar": true, "nearest_neighbours_Å": {"Zn–Sb": 2.76, "Sn–Sb": 2.97, "Ba–Sb": 3.47}, "neighbours": {"Ba": "6 Sb at 3.47 to 3.81 Å, 1 Sn at 3.57 Å and 3 Zn (1 at 3.85 and 2 at 3.99 Å) [1 more Sn at 4.10 Å]", "Zn": "4 Sb (2 at 2.76, 1 at 2.78 and 1 at 2.83 Å), 4 Sn (2 at 3.56 and 2 at 3.61 Å) and 3 Ba (1 at 3.85 and 2 at 3.99 Å)", "Sn": "5 Sb (1 at 2.97, 2 at 2.98 and 2 at 3.41 Å), 4 Zn (2 at 3.56 and 2 at 3.61 Å) and 1 Ba at 3.57 Å [1 more Ba at 4.10 Å]", "Sb1": "2 Zn at 2.76 Å, 1 Sn at 2.97 Å and 4 Ba (2 at 3.49, 1 at 3.63 and 1 at 3.81 Å)", "Sb2": "2 Zn at 2.78 and 2.83 Å, 4 Sn (2 at 2.98 and 2 at 3.41 Å) and 2 Ba at 3.47 Å"}, "shortest_distances_of_other_pairs_Å": {"Sn–Sn": 3.84}, "lowest_mixture_of_other_formulas": [{"formula": "BaZn2Sb2", "space_group": "Pnma", "share_of_atoms": 0.5, "formation_energy_eV_per_atom": -0.667, "structure_is_from": "the Materials Project"}, {"formula": "Ba2Sn3Sb6", "space_group": "Pnma", "share_of_atoms": 0.183, "formation_energy_eV_per_atom": -0.525, "structure_is_from": "the Materials Project"}, {"formula": "Ba2Sb3", "space_group": "P2_1/c", "share_of_atoms": 0.167, "formation_energy_eV_per_atom": -1.057, "structure_is_from": "the Materials Project"}, {"formula": "Sn", "share_of_atoms": 0.15}], "energy_above_that_mixture_meV_per_atom": 74}, "structure": {"cell": {"a": 4.738, "b": 17.727, "c": 7.412}, "sites": [["Ba", "4a", 0, 0.1869, 0], ["Zn", "4a", 0, 0.3982, 0.1169], ["Sn", "4a", 0, 0.028, 0.2954], ["Sb", "4a", 0, 0.1686, 0.5126], ["Sb", "4a", 0, 0.4551, 0.4668]], "relaxed_in": "r²SCAN+rVV10", "before_relaxation": {"source": "a calculated one from the Open Quantum Materials Database", "space_group": "Cmc2_1", "cell": {"a": 4.884, "b": 17.686, "c": 7.34}, "sites": [["Ba", "4a", 0, 0.19, 0], ["Zn", "4a", 0, 0.3999, 0.1171], ["Sn", "4a", 0, 0.0171, 0.2913], ["Sb", "4a", 0, 0.1633, 0.5063], ["Sb", "4a", 0, 0.4504, 0.4915]]}}, "notes_on_the_results": {"notes": ["The formation energy is relative to bcc Ba, hcp Zn, grey Sn and rhombohedral Sb.", "No moments survive from a start with parallel spins.", "It has no gap, as the valence and conduction bands overlap, by at least 0.66 eV.", "With spin–orbit coupling it has no gap, as the valence and conduction bands overlap by at least 0.68 eV. Without it there is none, as they overlap by at least 0.66 eV. The two overlaps come from different k-points, so a change in them needn't all be the coupling's."], "on_the_method": {"known_error": "On compounds with a large volume per atom in our tests, it missed measured formation enthalpies by 0.06 eV per atom and volumes by 1.7% on average. Its competing phases and elements may have used any of our builds. Put on one zero, their energies agreed within 0.13 meV per atom in nine of ten, but about one magnetic run in fifty ended in another state."}}, "run_times": {"relaxation_and_ground_state": ["The learned potential PET-MAD, first guess at the structure, which DFT may not use (10 atoms): 11 s on 4 vCPUs (AMD EPYC).", "r²SCAN+rVV10 single point, 2 runs (10 atoms): 19 s (135 k-points, light settings) and 20 s (36 k-points, spin-polarised) on 4 vCPUs (Intel Xeon).", "r²SCAN+rVV10 single point, 2 runs (10 atoms): 9 s (135 k-points, spin-polarised, light settings) and 10 s (360 k-points) on 16 vCPUs.", "r²SCAN+rVV10 relaxation (10 atoms, 144 k-points, 11 steps): 40 s on 16 vCPUs (Intel Xeon).", "r²SCAN+rVV10 single point with band energies, 4 runs (10 atoms, 162 k-points): from 9 s (bands at 18 k-points) to 56 s (bands at 454 k-points) on 16 vCPUs (Intel Xeon), summing to 98 s.", "r²SCAN+rVV10 single point with density of states (10 atoms, 72 k-points, 576-point k-mesh for the density of states): 20 s on 16 vCPUs (Intel Xeon).", "r²SCAN+rVV10+SOC single point with density of states (10 atoms, 72 k-points, 576-point k-mesh for the density of states): 38 s on 16 vCPUs (AMD EPYC).", "r²SCAN+rVV10+SOC single point with band energies (10 atoms, 72 k-points, bands at 13 k-points): 25 s on 16 vCPUs (Intel Xeon).", "Together these used 67 vCPU-minutes."]}}